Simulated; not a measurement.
{"formula": "Ba2ZnPN", "space_group": "P2_1/m", "property": "phonon spectrum", "method": {"name": "harmonic phonons by finite displacements in r²SCAN+rVV10", "program": "The DFT code for the forces and phonopy 4.13 for the interpolation, with our own scripts for the force constants and sums", "known_error": "In our tests of r²SCAN on insulators without moments, the highest optical frequency at Γ, without any longitudinal shift, was typically 1.3% from the measured one (91 crystals) and the entropy at 298 K 1.2% (62), with nine in ten within about 6 and 4%, but one soft polar mode was 30% too low."}, "notes": ["The force constants are from frozen waves at 12 distinct wavevectors, on a superlattice that is at least 14 Å across.", "The LO–TO splitting is from Born charges and ε∞ found by perturbation theory with r²SCAN.", "The optical frequencies at Γ are without the shift of the longitudinal modes.", "The sums over the modes are given whether or not the crystal survives to each temperature, and leave out anharmonicity and thermal expansion.", "An instability between the calculated wavevectors could be missed, as could a weak one to a uniform strain.", "The Debye temperature is that of a Debye spectrum with the same mean frequency, and can lie far from the usual one, which rests on the sound waves.", "The dispersion's lines are in the reciprocal axes of the conventional cell, and run from Γ up to the wave that doubles the primitive cell. A point with * is interpolated, which is least sure for the lowest branches, and can make a real mode imaginary. At ζ = 0 the longitudinal modes have their shift for that direction.", "Wavevectors q are in the reciprocal axes of the conventional cell."], "caution": "The crystal's structure or ground state is in some doubt; see the notes after the results.", "values": {"has_imaginary_modes": false, "highest_frequency_cm-1": 595, "optical_frequencies_at_gamma_cm-1": [58, 64, 69, 76, 78, 83, 90, 106, 111, 118, 121, 129, 130, 140, 147, 156, 166, 221, 245, 258, 260, 266, 274, 295, 306, 534, 542], "highest_longitudinal_frequency_at_gamma_cm-1": 595, "frequencies_at_zone_boundary_cm-1": {"q = (0, 0, 1/2)": [34, 38, 46, 47, 67, 73, 76, 78, 81, 90, 107, 108, 111, 114, 133, 141, 153, 158, 166, 175, 233, 236, 258, 263, 266, 267, 323, 345, 541, 547], "q = (1/2, 0, 1/2)": [36, 36, 47, 58, 70, 71, 77, 77, 82, 109, 111, 111, 113, 115, 129, 135, 144, 147, 165, 176, 232, 238, 261, 266, 266, 268, 301, 315, 563, 567], "q = (1/2, 0, 0)": [43, 45, 52, 54, 65, 66, 71, 73, 78, 105, 108, 108, 112, 127, 127, 135, 144, 149, 158, 164, 225, 243, 260, 262, 274, 276, 300, 309, 564, 574], "q = (1/2, 1/2, 1/2)": [57, 57, 74, 74, 82, 82, 88, 88, 101, 101, 111, 111, 137, 137, 143, 143, 151, 151, 163, 163, 216, 216, 235, 235, 302, 302, 330, 330, 529, 529], "q = (1/2, 1/2, 0)": [59, 59, 74, 74, 80, 80, 85, 85, 99, 99, 118, 118, 132, 132, 144, 144, 149, 149, 168, 168, 218, 218, 233, 233, 296, 296, 334, 334, 530, 530], "q = (0, 1/2, 1/2)": [65, 65, 71, 71, 82, 82, 88, 88, 109, 109, 115, 115, 135, 135, 141, 141, 148, 148, 166, 166, 216, 216, 239, 239, 303, 303, 334, 334, 532, 532], "q = (0, 1/2, 0)": [68, 68, 71, 71, 82, 82, 86, 86, 107, 107, 114, 114, 132, 132, 143, 143, 149, 149, 165, 165, 216, 216, 239, 239, 295, 295, 339, 339, 532, 532]}, "dispersion_cm-1": {"(ζ, 0, 0)": {"ζ = 0": [0, 0, 0, 58, 64, 69, 76, 78, 83, 90, 106, 111, 118, 121, 130, 131, 147, 156, 166, 179, 221, 245, 258, 260, 274, 277, 297, 306, 542, 595], "ζ = 1/4*": [24, 29, 47, 58, 63, 70, 73, 75, 78, 93, 108, 111, 119, 123, 125, 134, 145, 156, 165, 168, 223, 244, 260, 260, 274, 276, 298, 309, 549, 588], "ζ = 1/2": [43, 45, 52, 54, 65, 66, 71, 73, 78, 105, 108, 108, 112, 127, 127, 135, 144, 149, 158, 164, 225, 243, 260, 262, 274, 276, 300, 309, 564, 574]}, "(0, ζ, 0)": {"ζ = 0": [0, 0, 0, 58, 64, 69, 76, 78, 83, 90, 111, 118, 119, 121, 129, 130, 140, 147, 156, 166, 245, 258, 260, 266, 274, 295, 306, 346, 534, 542], "ζ = 1/4": [43, 46, 62, 76, 77, 80, 81, 86, 90, 93, 111, 112, 127, 135, 139, 140, 145, 154, 154, 156, 229, 248, 255, 271, 283, 291, 309, 350, 530, 538], "ζ = 1/2": [68, 68, 71, 71, 82, 82, 86, 86, 107, 107, 114, 114, 132, 132, 143, 143, 149, 149, 165, 165, 216, 216, 239, 239, 295, 295, 339, 339, 532, 532]}, "(0, 0, ζ)": {"ζ = 0": [0, 0, 0, 58, 64, 69, 76, 78, 83, 90, 106, 111, 118, 129, 130, 135, 147, 152, 156, 190, 221, 245, 258, 260, 266, 274, 306, 357, 542, 546], "ζ = 1/4*": [20, 23, 38, 55, 57, 72, 76, 77, 87, 91, 107, 111, 115, 117, 132, 142, 146, 155, 159, 185, 225, 242, 258, 261, 265, 272, 314, 352, 542, 546], "ζ = 1/2": [34, 38, 46, 47, 67, 73, 76, 78, 81, 90, 107, 108, 111, 114, 133, 141, 153, 158, 166, 175, 233, 236, 258, 263, 266, 267, 323, 345, 541, 547]}}, "density_of_states": {"bin_width_cm-1": 40, "percent_of_modes": [2, 19, 21, 22, 4, 6, 8, 8, 4, 0, 0, 0, 0, 6, 1]}, "mean_frequency_cm-1": 179, "mean_frequency_by_element_cm-1": {"Ba": 91, "Zn": 162, "P": 210, "N": 343}, "debye_temperature_of_the_mean_frequency_K": 344, "widest_gap_cm-1": 170, "branch_groups": [{"branches": 20, "range_cm-1": [0, 190], "kinetic_energy_percent": {"Ba": 60, "Zn": 23, "P": 14}}, {"branches": 8, "range_cm-1": [215, 359], "kinetic_energy_percent": {"N": 45, "P": 39, "Zn": 15}}, {"branches": 2, "range_cm-1": [529, 595], "kinetic_energy_percent": {"N": 90}}], "zero_point_energy_meV_per_atom": 33.4, "vibrational_free_energy_meV_per_atom": {"50 K": 33, "100 K": 28, "200 K": 7, "298 K": -24, "600 K": -163, "1000 K": -405}, "vibrational_entropy_J_per_K_mol_atoms": {"50 K": 4.7, "100 K": 13.2, "200 K": 26.2, "298 K": 35.0, "600 K": 51.7, "1000 K": 64.3}, "isochoric_heat_capacity_J_per_K_mol_atoms": {"50 K": 8.6, "100 K": 15.8, "200 K": 21.2, "298 K": 23.0, "600 K": 24.4, "1000 K": 24.7}, "isochoric_specific_heat_at_298_K_J_per_g_K": 0.298, "mean_on_site_force_constant_N_per_m": {"Ba": 77, "Zn": 133, "P": 91, "N": 114}, "rms_displacement_along_one_axis_at_298_K_Å": {"Ba": 0.101, "Zn": 0.098, "P": 0.102, "N": 0.109}, "rms_displacement_along_one_axis_at_0_K_Å": {"Ba": 0.04, "Zn": 0.045, "P": 0.056, "N": 0.067}, "rms_displacement_by_axis_at_298_K_Å": {"Ba": {"a": 0.105, "b": 0.099, "c": 0.099}, "Zn": {"a": 0.093, "b": 0.1, "c": 0.105}, "P": {"a": 0.102, "b": 0.086, "c": 0.12}, "N": {"a": 0.099, "b": 0.108, "c": 0.124}}}, "structure": {"cell": {"a": 7.034, "b": 4.08, "c": 9.05, "beta": 108.22}, "sites": [["Ba", "2e", 0.1811, 0.25, 0.3814], ["Ba", "2e", 0.2114, 0.25, 0.9633], ["Zn", "2e", 0.5343, 0.25, 0.7462], ["P", "2e", 0.655, 0.25, 0.3018], ["N", "2e", 0.822, 0.25, 0.827]], "relaxed_in": "r²SCAN+rVV10", "starting_structure": "a calculated one from the Alexandria database"}, "ground_state": {"method": "r²SCAN+rVV10", "program": "dft", "energy_above_hull_meV_per_atom": 30, "magnetic_order": "none"}, "notes_on_the_results": {"notes": ["The zone's boundary is listed only where a wave doubles the cell. The softest mode there has 70% of its kinetic energy on Ba and 19% on Zn, and moves the atoms mostly along a. Ba moves furthest.", "The remaining notes are on the crystal's structure and ground state.", "At its size, the gap in r²SCAN+rVV10 is typically 20 to 40% too narrow, by our tests, and can be under half the real one."]}, "run_times": {"this_property": ["r²SCAN+rVV10 single point, 115 runs: from 9 s (10 atoms, 256 k-points) to 4.0 min (40 atoms, 64 k-points) on 16 vCPUs, summing to 85 min.", "r²SCAN DFPT permittivity and Born charges with their ground state (10 atoms, 96 k-points, 624-point k-mesh for the density and further k-points of its own for the field's response): 75 s on 16 vCPUs (AMD EPYC).", "phonopy, phonon spectrum and thermal properties from given force constants (10 atoms): 4 s on 4 vCPUs (Intel Xeon).", "phonopy, phonon density of states from given force constants (10 atoms): 2 s on 4 vCPUs (Intel Xeon).", "phonopy, phonon dispersion from given force constants (10 atoms): 1 s on 4 vCPUs (Intel Xeon).", "Together these used 23 vCPU-hours."]}}